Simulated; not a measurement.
{"formula": "ScCo2Si2", "space_group": "I4/mmm", "property": "surface energy and work function", "of": {"face": "(1 0 1)", "termination": "half a plane of Sc, with Co at 0.87 Å beneath it as cut"}, "method": {"name": "r²SCAN on a slab", "program": "dft", "known_error": "In our r²SCAN tests, work functions were 0.2 eV too low on average and up to 0.7 (37 faces of 16 crystals), and five elements' mean surface energies within 21% of measurement; compounds' are untested."}, "notes": ["The slab has no spin, so any moment that Co would take up at the face is left out.", "The surface stress is rough: in our test on one face of a metal, it went from 0.8 to 1.9 N/m with the mesh and the thickness.", "The cut leaves half of one plane on each side, and a face that ends in a whole plane can have very different values.", "The cut breaks 20.8 Sc–Co (3.03 Å), 20.8 Sc–Si (2.90 Å), 10.4 Co–Co (2.65 Å) and 10.4 Co–Si (2.22 Å) bonds per nm², for the two new faces together.", "The slab is bare and stoichiometric. A learned potential (PET-OMat) chose its cut and starting positions, from which r²SCAN relaxed it. A reconstruction may have been missed, and no other thickness was tried."], "structure": {"cell": {"a": 3.747, "c": 9.54}, "sites": [["Sc", "2a", 0, 0, 0], ["Co", "4d", 0, 0.5, 0.25], ["Si", "4e", 0, 0, 0.3752]], "relaxed_in": "r²SCAN", "starting_structure": "a calculated one from the Materials Project", "slab": {"atoms": 40, "thickness_A": 14.0, "surface_cell": {"a": 3.75, "b": 10.25, "gamma": 90.0}}}, "values": {"surface_energy_J_per_m2": 2.51, "work_function_eV": 3.81, "tensile_surface_stress_averaged_over_directions_N_per_m": 0.2, "outer_atoms_move_out_from_slab_middle_A": {"Sc": -0.32}}, "ground_state": {"method": "r²SCAN", "program": "dft", "energy_above_hull_meV_per_atom": 0, "magnetic_order": "none"}, "notes_on_the_results": {"notes": ["Another cut of this face gives 2.51 J/m², as the mean of its two sides."]}, "run_times": {"this_property": ["The learned potential PET-OMat, first guess at the structure, which DFT may not use (5 atoms): 9 s on 4 vCPUs (AMD EPYC).", "The learned potential PET-OMat, screening and relaxations of candidate slabs, 3 runs (at most 112 atoms): from 33 s (1 face) to 95 s (13 faces) on 16 vCPUs, summing to 2.9 min.", "r²SCAN relaxation in a fixed cell, 3 runs (cell with vacuum): from 8 s (15 atoms, 100 k-points, 4 steps) to 62 s (40 atoms, 40 k-points, 6 steps) on 16 vCPUs (AMD EPYC), summing to 1.9 min.", "r²SCAN relaxation in a fixed cell, 2 runs (30 atoms, 50 k-points, cell with vacuum): 4 s (4 steps) and 4 s (5 steps) on one H100 GPU.", "r²SCAN single point, 7 runs: from 35 s (5 atoms, 3,150 k-points) to 2.8 min (30 atoms, 120 k-points, cell with vacuum) on 4 vCPUs, summing to 8.2 min.", "r²SCAN single point, 3 runs: from 22 s (10 atoms, 1,710 k-points) to 62 s (40 atoms, 90 k-points, cell with vacuum) on 16 vCPUs (AMD EPYC), summing to 2.3 min.", "Together these used 2.5 vCPU-hours and 8 s of an H100.", "These runs were for 5 cuts of its faces together."]}}